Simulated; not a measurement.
{"formula": "LaSiP3", "space_group": "P2_1/c", "property": "barrier to an ion's migration", "of": {"ion": "La", "charge": 3, "mechanism": "vacancy", "path": "the easiest"}, "method": {"name": "r²SCAN in a supercell, on paths from nudged elastic bands in the learned potential PET-MAD", "program": "The DFT code, with UPET 0.3.1 and ASE 3.30 for the paths", "known_error": ""}, "notes": ["The barrier is the least energy, above the lowest form of one isolated vacancy, at which the hops that were found join into an endless path. The energy to make the vacancy, its binding to other defects, and zero-point motion are left out.", "The supercell has 80 atoms and repeats every 11.4 Å, with the crystal's lattice held. The vacancy is made by removing La³⁺, against a uniform background charge, so no polaron goes with it. A real vacancy may take a lower charge than that.", "The potential's own figures and the size corrections come from structures that the learned potential PET-MAD relaxed and DFT didn't. The potential was trained on r²SCAN, and has no notion of charge.", "Each energy has its own size correction, for the strain between the defect and its periodic copies, which the potential finds in a cell of 320 atoms. By a sum over point charges, the charge's interaction with its copies makes the barrier too high by about 1.3 eV divided by the static permittivity, which wasn't calculated.", "The search follows a limited number of forms and hops, and can miss a lower path.", "Fixed settings of the search for hops, unless a run says otherwise: BFGS relaxes the defect's forms to 0.015 eV/Å or for 150 steps, whichever comes first. Each hop is first relaxed halfway along, in up to 5 of the roomiest ways past the atoms in between. Only hops that may bear on a barrier, and a few more, get a band, by one of those ways. Another way gets one only if its middle lies below that band's top, so a lower way can be missed. A band starts with 5 to 9 images between its ends, and has springs of 1 eV/Å² and the improved tangent. FIRE moves it to 0.3 eV/Å or for 25 steps, and then, with its top image climbing and looser limits for the others, to 0.04 eV/Å or for 80 steps. A band that passes a resting place is split there. A top image that hasn't settled is then moved on its own, by BFGS. A hop is given up if its ends relax to other places, if over 0.12 eV/Å is left on its top image, or if an atom jumps over 2.2 Å between images. In a larger cell BFGS relaxes each form and saddle to 0.01 eV/Å or for 110 steps, with a saddle kept from moving along its unstable mode, or along its band if none is found. It counts as lost there if its fastest atom's distance to one of its 4 nearest neighbours changes by over 0.3 Å. Any band still running 120 minutes into the search is stopped, and so is any relaxation at 180 minutes.", "Fixed settings of the denser bands in PET-MAD: up to 12 hops that still have no saddle, and may decide the easiest path or the barrier that was asked for, get such bands from two starts, and keep the lower. Those have 7 to 35 images between their ends, whatever number the run has set, and springs of 5 eV/Å². FIRE moves them whole for up to 250 steps, and only then do their top images climb, by BFGS. They are given up 220 minutes into the search, and in this potential the search's other two limits on time are 180 minutes longer than usual.", "Fixed settings of DFT's correction of a hop: it takes up to 10 quasi-Newton steps, which start from the potential's force constants and move no atom over 0.2 Å. They end once the next is predicted to change the energy by under 0.02 eV, or 0.06 after the last that is allowed, and that change is added. A saddle whose first forces reach 0.15 eV/Å (rms) is also tested by a step off it, if any step is left."], "structure": {"cell": {"a": 4.359, "b": 12.88, "c": 7.904, "beta": 93.62}, "sites": [["La", "4e", 0.1724, 0.1876, 0.0402], ["Si", "4e", 0.4724, 0.5542, 0.82], ["P", "4e", 0.1601, 0.058, 0.4555], ["P", "4e", 0.3213, 0.7099, 0.7429], ["P", "4e", 0.3321, 0.526, 0.3986]], "relaxed_in": "r²SCAN", "starting_structure": "a calculated one from the Open Quantum Materials Database"}, "values": {"barrier_eV": 1.55, "path_crosses_the_crystal": "along c", "hops_calculated_in_DFT": [{"between": "two La sites", "length_Å": 4.27, "direction": "in the bc plane", "saddle_above_the_lowest_form_eV": 1.55}], "neighbours_of_the_moving_ion": {"at_the_limiting_saddle": "4 P at 2.79 to 3.20 Å and 3 Si at 3.53 to 4.03 Å", "nearest_other_atom_there": "P at 3.62 Å", "nearest_P_there_had_they_not_moved": "2.23 to 3.59 Å", "nearest_P_when_it_is_on_its_lattice_site": "8 at 3.01 to 3.34 Å"}, "size_correction_in_the_barrier_eV": -0.01, "by_the_learned_potential_alone": {"barrier_eV": 1.69, "energies_along_the_limiting_hop_without_size_correction_eV": [0.0, 0.2, 0.61, 1.13, 1.5, 1.7, 1.3, 0.37, 0.0], "limiting_hop_bows_by_Å": 0.4}}, "ground_state": {"method": "r²SCAN", "program": "dft", "energy_above_hull_meV_per_atom": 5, "magnetic_order": "none"}, "notes_on_the_results": {"notes": ["On the potential's vacancy and saddle, r²SCAN found forces of 0.13 eV/Å (rms). Relaxing them in r²SCAN moved atoms by up to 0.10 Å. That took 1 step for the vacancy and 1 step for the saddle.", "Of 6 candidate hops, the potential has a finished band for 4. The search dropped 2 of the 6 beforehand, for lying over about 5 eV halfway or for sliding to another resting place. With no correction for the cell's size, it has the limiting hop's top at 1.70 eV. The lowest hops that this calculation left to the potential are one of 4.36 Å along a, with its top at 2.74 eV; one of 5.09 Å, at 4.17 eV; one of 5.92 Å, at 4.82 eV.", "By the potential alone, on structures that it relaxed and with its size corrections, joining hops into one network in the ac plane takes 1.0 eV more than its own easiest path.", "Joining hops into one network in all three directions takes 3.73 eV, by a calculation that rests partly on structures which only the potential relaxed.", "In the supercell the potential has 1.70 eV for the saddle that limits its own easiest path, and on the same structures, with no atom moved, a second potential, PET-OMat, has 1.62 eV.", "The remaining notes are on the crystal's structure and ground state.", "The crystal lies 5 meV per atom above another structure of this formula, one from the Materials Project in space group Pna2_1.", "At its size, the gap in r²SCAN is typically 20 to 40% too narrow, by our tests, and can be under half the real one."]}, "run_times": {"this_property": ["The learned potential PET-MAD, relaxations and nudged elastic bands for a vacancy's hops, then single points of the smaller cell in PET-OMat (79 atoms, at least 4 paths, minima and saddles relaxed again with 319 atoms): 4.1 min on 16 vCPUs (AMD EPYC).", "The learned potential PET-MAD, finite-difference Hessian to precondition DFT's steps, 2 runs (79 atoms): 43 to 48 s each on 4 vCPUs (Intel Xeon).", "r²SCAN single point, 4 runs (79 atoms, 4 k-points, charged cell): 14 to 19 s each on 16 vCPUs (AMD EPYC), summing to 66 s.", "Together these used 90 vCPU-minutes."]}}